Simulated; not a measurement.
{"formula": "Pd(IO3)2", "space_group": "Pbca", "property": "band gap", "method": {"name": "HSE06, without phonons or spin–orbit coupling, but for the values that name the coupling", "program": "dft", "known_error": "We have no test on such crystals, and in our tests on nine compounds of Pd, Pt or Ir without moments, none an oxide, fluoride or chloride, HSE06 missed the measured gap by 0.3 eV on average, either way."}, "notes": ["If this gap lies between the filled and the empty d levels of Pd, excitations within that shell can absorb light far below it.", "HSE06's band edges were sought on its k-mesh, at points where the ground state's bands lie at or near their edges, and where its own levels pointed to a narrower gap. So a place that symmetry doesn't fix is usually taken from those bands, and is only rough.", "The change that spin–orbit coupling makes to the gap is from HSE06 made self-consistent with it.", "Coordinates of k are in the reciprocal axes of the conventional cell."], "structure": {"cell": {"a": 5.858, "b": 5.947, "c": 14.876}, "sites": [["Pd", "4a", 0, 0, 0], ["I", "8c", 0.0355, 0.076, 0.3482], ["O", "8c", 0.1178, 0.6764, 0.6054], ["O", "8c", 0.1849, -0.0138, 0.4495], ["O", "8c", 0.2429, 0.7216, 0.2853]], "relaxed_in": "r²SCAN+rVV10", "starting_structure": "a measured one from the Crystallography Open Database"}, "values": {"band_gap_eV": 2.85, "gap_type": "indirect", "valence_top_at": "zone-boundary point k = (0.5, 0.5, 0.5)", "conduction_bottom_at": "near k = (0, 0.25, 0)", "least_direct_gap_eV": 3.02, "least_direct_gap_at": "near k = (0, 0.19, 0)", "band_gap_with_spin_orbit_eV": 2.82, "least_direct_gap_with_spin_orbit_eV": 2.98}, "ground_state": {"method": "r²SCAN+rVV10", "program": "dft", "energy_above_hull_meV_per_atom": 7, "band_gap_eV": 1.37, "band_gap_with_spin_orbit_eV": 1.33, "magnetic_order": "none"}, "run_times": {"this_property": ["HSE06 single point with band energies (36 atoms, 36 k-points, bands at 7 k-points): 76 s on 32 vCPUs (AMD EPYC).", "HSE06 single point with band energies (36 atoms, 8 k-points, bands at 3 k-points): 32 s on 16 vCPUs (AMD EPYC).", "HSE06+SOC single point with band energies (36 atoms, 8 k-points, bands at 3 k-points): 2.2 min on 32 vCPUs (AMD EPYC).", "Together these used 2.0 vCPU-hours."]}}